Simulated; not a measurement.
{"property": "core-level binding energies and their shifts (XPS)", "surface": "bare monoclinic ZrO₂(-111)", "species": "HNMe2 (dimethylamine), adsorbed whole. Its N is bonded to 1 Zr of the surface.", "structure_from": "r²SCAN+rVV10 in our DFT code relaxed it, after a search with a learned potential. It's the lowest structure found in which the adsorbate stays whole, and its reactions, which may lead lower, weren't searched for. In that functional it lies at -1.57 eV from the clean slab and the free adsorbate.", "series": ["Core levels after adsorption of ammonia and the methylamines on bare monoclinic ZrO₂(-111), changing the number of methyl groups", "Core levels after adsorption of the secondary amines on bare monoclinic ZrO₂(-111), changing the alkyl groups", "Core levels after adsorption of HNMe2 on bare oxides, changing the oxide", "Core levels after adsorption of HNMe2 on monoclinic ZrO₂(-111), changing how the surface is ended"], "slab": "The slab was cut from the bulk crystal, with 3 trilayers, of which the lowest is held. Its back is bare and relaxed. Here its cell has 72 O, 36 Zr, 2 C, N and 7 H in all, on 1.33 nm², which makes 0.75 of the added species per nm².", "definition": "A binding energy is the energy that takes one electron out of that atom's core shell, with the other electrons relaxed and the nuclei held, as in the main line of an X-ray photoelectron spectrum (XPS). It counts from the clean face's vacuum level, with the substrate's own lines held where they are on the clean face, as spectra are aligned in practice. A measured spectrum counts from the sample's Fermi level, and so lies several eV lower, so it's the distances between the lines here, the substrate's included, that compare with one. A shift is this line less the other, so that a positive one is a higher binding energy. Its initial-state part is the change in the depth of the shell's Kohn–Sham level without a hole, and its final-state part is the rest, which is negative where the hole is better screened. Satellites, multiplets and vibrations are left out.", "method": "Plane-wave PAW DFT in VASP 6.6.1, in r²SCAN, HSE06 and PBEsol, all on that one structure, with a cutoff of 450 eV, real-space projectors, Gaussian smearing of 0.05 eV, the Γ point, and the Coulomb kernel cut off across the vacuum. The PAW files are O, Zr_sv, C, N_GW and H. Each energy is the difference of two self-consistent total energies, with and without the hole (ΔSCF). The hole is spherical and has no spin, and the rest of the core is frozen. The runs have no spin. The electron leaves the slab. Our own classical correction turns the thin slab, with a hole in every cell, into a thick solid with one hole. It treats the hole as a charge in a layered dielectric (after Komsa and Pasquarello, Phys. Rev. Lett. 110, 095505, 2013), whose permittivity is the slab's own answer to a field in r²SCAN. With a hole the bands' fillings are held, with few or no empty bands, so VASP's warnings of too few bands and of their order are expected. The energy is minimised until a step gains under 3 meV, or for at most 16 steps (twice, if those still gain over 30), in PBEsol from the ground state's orbitals, and then in each other functional from the last one's. That aims at the state which grows out of the ground state, though where the hole pulls an empty level down, electrons can drift into it. Charges are Bader's, from critic2, and count the hole's own. They're only a rough guide to a shift, since a hole makes its atom's basin swell, and the border between two atoms of one element moves easily. So a species' gain of Bader electrons overstates what the hole draws from the slab, most of all where its atom is bonded to the surface. A bond here is a distance within about 0.4 Å of the sum of two covalent radii.", "scale": "The calculation gives only differences, so each functional is made to match one measured line of each element, which no shift depends on: N 1s at 405.52 eV in NH3 gas (as given by Jana and Herbert, 2023); C 1s at 290.84 eV in CH4 gas (as given by Wang and Chong, 2025); Zr 3d5/2 at 178.8 eV from the Fermi level in zirconium (as given by the X-Ray Data Booklet), with HSE06 made to match r²SCAN on ZrCl4 gas instead; O 1s at 539.9 eV in H2O gas (as given by Ozaki et al., 2016). ", "known_errors": "Our lab check was on OH, water and small molecules on oxides, half of them on TiO₂. r²SCAN missed 14 measured shifts between two lines of one element in one sample by 0.30 eV on average, or 11% of their mean size (HSE06 by 0.31 eV and PBEsol by 0.29 eV), and by 1.1 at most, and had the right sign in 14 of the 14 of 0.2 eV or more. It missed 4 distances between lines of unlike elements by 0.34 eV on average, or 0.16% (HSE06 by 0.26 eV and PBEsol by 0.53 eV), and by 0.5 at most. That met our own marks. It had no case like this one, with such a species on this sort of substrate, so these values' errors may be larger. A transition metal's own line in a compound is less sure: r²SCAN missed 6 measured shifts of Ti, Cr, Fe and Co between gases by 0.45 eV on average, or 18% (HSE06 by 0.30 eV). The scale of Zr is set in a metallic crystal, and carries over to other materials less well. On such scales r²SCAN's binding energies of gases were off from measurements by -0.1 to +0.1 eV for Sn, -1.2 to -0.3 eV for Ti, -1.1 to -0.3 eV for Cr, +0.3 to +0.4 eV for Fe and +0.2 to +0.9 eV for Co (at most 0.3%), and no other element was tested. A distance between such a line and another element's has that error too, and shifts between like compounds should be surer. On the molecules by which we chose the PAW files, r²SCAN's shifts differed on average from those of all-electron PySCF, whose whole core relaxes, by 0.04 eV for N (1%; 8 molecules; 0.02 eV in the final-state part alone), 0.05 eV for C (1%; 10 molecules; 0.03 eV in the final-state part alone), 0.05 eV for Zr (2%; 4 molecules; 0.05 eV in the final-state part alone) and 0.03 eV for O (2%; 8 molecules; 0.05 eV in the final-state part alone). In tests on a few insulators and semiconductors, a line moved by 0.03 eV on average and 0.16 at most with the holes twice as far apart, at the same coverage (21 holes, in PBEsol); by 0.03 eV on average and 0.10 at most with a thicker slab (9 holes, in PBEsol); by 0.01 eV on average and 0.08 at most with a finer k-mesh (15 holes, in PBEsol); by 0.03 eV on average and 0.13 at most with a cutoff of 600 eV and exact projectors (9 holes, in r²SCAN). Between our thin slabs of one compound, the distance of the substrate's own lines from each other varies by up to about 0.4 eV (0.7 in SrTiO₃). No shift of a surface species from a free molecule was checked against measurements, and such a one also has the error of the face's vacuum level. The lines are for this coverage, and include the field of the species in the other cells. In three PBEsol tests outside metals, a quarter of the coverage moved a line by 0.14 to 0.37 eV, or 14 to 27% of the species' change to the vacuum level. A line also depends on its structure: bonds 0.02 Å shorter moved one molecule's Hf 4f by 0.22 eV.", "substrate": {"about": "Its own lines are of a hole on one atom near the clean slab's middle, which is only 4 Å under its outermost atoms, moved by their initial-state shifts to the mean of that element's atoms there.", "binding_energy_eV": {"Zr 3d5/2": {"r²SCAN": 186.73, "HSE06": 186.76, "PBEsol": 186.43}, "O 1s": {"r²SCAN": 535.15, "HSE06": 535.18, "PBEsol": 535.34}}, "standard_deviation_of_those_atoms'_levels_in_r²SCAN_eV": {"Zr": 0.09, "O": 0.29}, "electronic_permittivity_in_the_slab's_middle_in_r²SCAN": 4.9, "change_of_the_vacuum_level_from_the_clean_face's_in_r²SCAN_eV": -0.61}, "lines": [{"line": "N 1s", "atom": "N1", "which_is": "N in HNMe2, bonded to H and 2 C, and to Zr of the surface", "atoms_like_it_with_itself": 1, "bond_lengths_ang": {"H": [1.02], "C": [1.47, 1.47], "surface Zr": [2.4]}, "height_over_the_clean_face's_outermost_heavy_atom_ang": 1.2, "binding_energy_eV": {"r²SCAN": 405.06, "HSE06": 405.13, "PBEsol": 405.12}, "shifts": [{"from": "free HNMe2's N bonded to H and 2 C", "eV": {"r²SCAN": 0.2, "HSE06": 0.25, "PBEsol": 0.16}, "initial-state_part_in_r²SCAN_eV": 1.91, "final-state_part_in_r²SCAN_eV": -1.71}], "in_r²SCAN": {"bader_charge_without_and_with_the_hole_e": [-1.24, -1.24], "species'_gain_of_bader_electrons_with_the_hole": 0.17, "correction_for_the_hole's_images_already_included_eV": 2.55}}, {"line": "C 1s", "atom": "C2", "which_is": "C in HNMe2, bonded to 3 H and N", "atoms_like_it_with_itself": 2, "bond_lengths_ang": {"H": [1.09, 1.09, 1.1], "N": [1.47]}, "height_over_the_clean_face's_outermost_heavy_atom_ang": 2.1, "binding_energy_eV": {"r²SCAN": 291.22, "HSE06": 291.26, "PBEsol": 291.17}, "shifts": [{"from": "free HNMe2's C bonded to 3 H and N", "eV": {"r²SCAN": -0.18, "HSE06": -0.16, "PBEsol": -0.24}, "initial-state_part_in_r²SCAN_eV": 1.11, "final-state_part_in_r²SCAN_eV": -1.29}], "in_r²SCAN": {"bader_charge_without_and_with_the_hole_e": [0.35, -0.78], "species'_gain_of_bader_electrons_with_the_hole": 0.11, "range_of_the_like_atoms'_initial-state_shifts_from_this_one_eV": [0.0, 0.19], "correction_for_the_hole's_images_already_included_eV": 2.69}}, {"line": "Zr 3d5/2", "atom": "Zr3", "which_is": "surface Zr bonded to 6 O, and to N of the species", "atoms_like_it_with_itself": 1, "bond_lengths_ang": {"O": [2.09, 2.11, 2.12, 2.17, 2.24, 2.32], "species N": [2.4]}, "height_over_the_clean_face's_outermost_heavy_atom_ang": -1.1, "binding_energy_eV": {"r²SCAN": 186.84, "HSE06": 186.88, "PBEsol": 186.51}, "shifts": [{"from": "the substrate's own line", "eV": {"r²SCAN": 0.11, "HSE06": 0.12, "PBEsol": 0.08}, "initial-state_part_in_r²SCAN_eV": 0.09, "final-state_part_in_r²SCAN_eV": 0.02}], "in_r²SCAN": {"bader_charge_without_and_with_the_hole_e": [2.64, 2.67], "correction_for_the_hole's_images_already_included_eV": 2.2}}], "agreement_of_the_functionals": {"shifts_whose_sign_they_agree_on": 2, "shifts_whose_sign_they_disagree_on": 0, "other_shifts_within_0.1_eV_of_zero_in_one_or_more": 1, "their_mean_span": "0.07 eV, or 44% of the shifts' mean size"}, "clean_face's_top_atoms'_binding_energies_in_r²SCAN_eV": ["Zr bonded to 6 O, 1.4 Å deep: 186.75", "Zr bonded to 7 O, 1.4 Å deep: 186.50"], "structure": {"about": "In Å, with z along the outward normal. The atoms with lines are numbered, and the rest of the species and the slab's nearest atoms follow.", "cell_ang": [[11.97, 0.0, 0.0], [-4.981, 11.115, 0.0], [0.0, 0.0, 22.0]], "atoms": ["N1 0.00 0.00 0.00", "C2 -1.18 -0.05 0.88", "Zr3 -0.63 -0.37 -2.29", "C 1.11 -0.76 0.57", "H -1.98 0.56 0.45", "H -1.53 -1.07 0.95", "H -0.95 0.33 1.88", "H 0.30 0.97 -0.11", "H 2.02 -0.55 0.01", "H 0.90 -1.83 0.53", "H 1.30 -0.47 1.61", "O -1.83 -1.95 -1.65", "O -0.58 -0.74 -4.37", "O 1.40 0.21 -2.50", "O 0.63 -2.13 -2.17", "O -2.65 0.10 -3.13", "O 1.46 2.64 -1.22", "O -1.27 1.79 -1.74", "Zr 2.54 -1.60 -2.69", "O 4.41 -2.00 -1.76", "Zr -0.02 3.61 -2.15", "O 0.85 -4.70 -1.23", "Zr -3.70 -1.82 -2.66", "Zr -2.31 0.15 -5.25", "Zr -0.68 -3.82 -2.14", "Zr -3.11 2.13 -2.67", "Zr 2.61 1.88 -2.68"]}, "run_times": ["the ground state of a slab in VASP, in PBEsol and then r²SCAN and then HSE06, with its answer to a field (118 atoms): 3,923 s on 16 vCPUs (AMD EPYC).", "a core hole of a slab in VASP, in PBEsol and then r²SCAN and then HSE06, 3 runs (118 atoms): 1,207 to 1,622 s each on 16 vCPUs (AMD EPYC, Intel Xeon)."]}